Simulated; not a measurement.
{"formula": "MgPd3", "space_group": "Pm-3m", "property": "phonon spectrum", "method": {"name": "harmonic phonons by finite displacements in r²SCAN", "program": "The DFT code for the forces and phonopy 4.13 for the interpolation, with our own scripts for the force constants and sums", "known_error": "In our tests on crystals that r²SCAN makes metals without moments, the entropy at 298 K was typically 2% from the measured one and at worst 13% too low (13 crystals), the highest optical frequency at Γ, without any longitudinal shift, typically 4% and at worst 14% (14), and the zone's boundary wasn't tested."}, "notes": ["The force constants are from frozen waves at 5 distinct wavevectors, on a superlattice that is at least 11 Å across.", "The electrons are smeared by 0.15 eV, which weakens any anomaly that comes from the Fermi surface.", "The sums over the modes are given whether or not the crystal survives to each temperature, and leave out anharmonicity, thermal expansion and the electrons' part.", "The k-points can move a metal's low modes far: in our tests a denser mesh raised one by half in one metal, and made a large imaginary one real in another.", "An instability that the Fermi surface causes between the calculated wavevectors could be missed, as could a weak one to a uniform strain.", "The Debye temperature is that of a Debye spectrum with the same mean frequency, and can lie far from the usual one, which rests on the sound waves.", "The dispersion's lines are in the reciprocal axes of the conventional cell, and run from Γ up to the wave that doubles the primitive cell. A point with * is interpolated, which is least sure for the lowest branches, and can make a real mode imaginary.", "The remaining notes are on the crystal's structure and ground state.", "A real form can lie above another if it is made at high pressure or temperature. DFT can also misrank two forms, as r²SCAN puts rutile above anatase, and hcp Co above bcc."], "caution": "The crystal's structure or ground state is in some doubt; see the notes after the results.", "values": {"has_imaginary_modes": false, "highest_frequency_cm-1": 258, "optical_frequencies_at_gamma_cm-1": [133, 133, 133, 174, 174, 174, 252, 252, 252], "frequencies_at_zone_boundary_cm-1": {"M": [76, 103, 103, 104, 128, 128, 149, 171, 195, 249, 250, 250], "R": [76, 76, 76, 101, 101, 126, 126, 126, 224, 258, 258, 258], "X": [89, 89, 109, 109, 129, 137, 155, 180, 180, 245, 245, 251]}, "dispersion_cm-1": {"(ζ, 0, 0)": {"ζ = 0": [0, 0, 0, 133, 133, 133, 174, 174, 174, 252, 252, 252], "ζ = 1/8*": [27, 27, 44, 132, 132, 132, 174, 174, 174, 251, 251, 252], "ζ = 1/4*": [52, 52, 85, 128, 128, 131, 172, 176, 176, 249, 249, 251], "ζ = 3/8*": [75, 75, 118, 118, 118, 130, 164, 178, 178, 247, 247, 251], "ζ = 1/2": [89, 89, 109, 109, 129, 137, 155, 180, 180, 245, 245, 251]}, "(ζ, ζ, 0)": {"ζ = 0": [0, 0, 0, 133, 133, 133, 174, 174, 174, 252, 252, 252], "ζ = 1/8*": [21, 38, 68, 129, 132, 134, 167, 174, 180, 251, 251, 251], "ζ = 1/4*": [46, 75, 115, 116, 130, 139, 149, 171, 188, 248, 249, 250], "ζ = 3/8*": [70, 97, 108, 113, 126, 129, 161, 163, 191, 248, 250, 250], "ζ = 1/2": [76, 103, 103, 104, 128, 128, 149, 171, 195, 249, 250, 250]}, "(ζ, ζ, ζ)": {"ζ = 0": [0, 0, 0, 133, 133, 133, 174, 174, 174, 252, 252, 252], "ζ = 1/8*": [33, 33, 85, 126, 134, 134, 167, 167, 185, 250, 251, 251], "ζ = 1/4": [63, 63, 106, 132, 132, 141, 145, 145, 198, 249, 251, 251], "ζ = 3/8*": [79, 79, 86, 113, 113, 127, 127, 142, 215, 255, 255, 255], "ζ = 1/2": [76, 76, 76, 101, 101, 126, 126, 126, 224, 258, 258, 258]}}, "density_of_states": {"bin_width_cm-1": 20, "percent_of_modes": [0, 1, 2, 7, 10, 11, 19, 10, 7, 6, 2, 0, 25]}, "mean_frequency_cm-1": 157, "mean_frequency_by_element_cm-1": {"Mg": 234, "Pd": 131}, "debye_temperature_of_the_mean_frequency_K": 301, "widest_gap_cm-1": 21, "branch_groups": [{"branches": 9, "range_cm-1": [0, 224], "kinetic_energy_percent": {"Pd": 96}}, {"branches": 3, "range_cm-1": [245, 258], "kinetic_energy_percent": {"Mg": 87, "Pd": 13}}], "zero_point_energy_meV_per_atom": 29.1, "vibrational_free_energy_meV_per_atom": {"50 K": 29, "100 K": 25, "200 K": 5, "298 K": -27, "600 K": -165, "1000 K": -409}, "vibrational_entropy_J_per_K_mol_atoms": {"50 K": 3.6, "100 K": 12.0, "200 K": 25.7, "298 K": 34.9, "600 K": 51.9, "1000 K": 64.5}, "isochoric_heat_capacity_J_per_K_mol_atoms": {"50 K": 7.8, "100 K": 16.5, "200 K": 22.2, "298 K": 23.6, "600 K": 24.6, "1000 K": 24.8}, "isochoric_specific_heat_at_298_K_J_per_g_K": 0.275, "mean_on_site_force_constant_N_per_m": {"Mg": 81, "Pd": 121}, "rms_displacement_along_one_axis_at_298_K_Å": {"Mg": 0.094, "Pd": 0.084}, "rms_displacement_along_one_axis_at_0_K_Å": {"Mg": 0.057, "Pd": 0.038}}, "structure": {"cell": {"a": 3.931}, "sites": [["Mg", "1a", 0, 0, 0], ["Pd", "3c", 0, 0.5, 0.5]], "relaxed_in": "r²SCAN", "starting_structure": "a calculated one from the Materials Project"}, "ground_state": {"method": "r²SCAN", "program": "dft", "energy_above_hull_meV_per_atom": 8, "magnetic_order": "none"}, "notes_on_the_results": {"notes": ["The zone's boundary is listed only where a wave doubles the cell. The softest mode there has 100% of its kinetic energy on Pd. Pd moves furthest.", "The remaining notes are on the crystal's structure and ground state.", "The crystal lies 8 meV per atom above another structure of this formula, one from the Materials Project in space group I4/mmm."]}, "run_times": {"this_property": ["r²SCAN single point (4 atoms, 3,456 k-points): 14 s on 4 vCPUs (Intel Xeon).", "r²SCAN single point, 8 runs: from 37 s (8 atoms, 12×12×12 k-mesh) to 2.5 min (16 atoms, 864 k-points) on 16 vCPUs, summing to 9.5 min.", "phonopy, phonon spectrum and thermal properties from given force constants (4 atoms): 1 s on 4 vCPUs (AMD EPYC).", "phonopy, phonon density of states from given force constants (4 atoms): 2 s on 4 vCPUs (AMD EPYC).", "phonopy, phonon dispersion from given force constants (4 atoms): 1 s on 4 vCPUs (AMD EPYC).", "Together these used 2.6 vCPU-hours."]}}